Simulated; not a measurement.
{"property": "core-level binding energies and their shifts (XPS)", "surface": "Ru(0001), with a quarter layer of O in hcp hollows (2×2)", "species": "O2 (oxygen), after a reaction on the surface. It is split into 2 × O (bonded to the surface's Ru). Within the adsorbate 1 O–O bond opened.", "structure_from": "r²SCAN+rVV10 in our DFT code relaxed it, after a search with a learned potential. That search was for the whole adsorbate and met this product on the way, so other products may lie lower, and the barrier to it wasn't calculated. In that functional it lies at -4.91 eV from the clean slab and the free adsorbate.", "series": ["Core levels of the products of the adsorption of light diatomic gases on Ru(0001), with a quarter layer of O in hcp hollows (2×2), changing the molecule", "Core levels of the products of the adsorption of oxidants on Ru(0001), with a quarter layer of O in hcp hollows (2×2), changing the oxidant", "Core levels of the products of the adsorption of O2 on metals with adsorbed O, changing the metal, with its usual cover of O", "Core levels of the products of the adsorption of O2 on the metals, nitrides and oxides that meet in selective deposition, changing the surface", "Core levels of the products of the adsorption of O2 on Ru(0001), changing how the surface is ended"], "slab": "The slab was cut from the bulk crystal, with 4 atomic layers. The lowest 2 are held at the bulk's places. Here its cell has 64 Ru and 6 O in all, on 1.01 nm², which makes 0.99 of the added species per nm².", "definition": "A binding energy is the energy that takes one electron out of that atom's core shell, with the other electrons relaxed and the nuclei held, as in the main line of an X-ray photoelectron spectrum (XPS). It counts from the Fermi level. For a shift from a gas, the clean face's work function is added. A shift is this line less the other, so that a positive one is a higher binding energy. Its initial-state part is the change in the depth of the shell's Kohn–Sham level without a hole, and its final-state part is the rest, which is negative where the hole is better screened. Satellites, multiplets and vibrations are left out.", "method": "Plane-wave PAW DFT in VASP 6.6.1, in r²SCAN, RPBE and PBEsol, all on that one structure, with a cutoff of 450 eV, real-space projectors, Gaussian smearing of 0.15 eV, a shifted 3×3 mesh, and the Coulomb kernel cut off across the vacuum. The PAW files are Ru and O. Each energy is the difference of two self-consistent total energies, with and without the hole (ΔSCF). The hole is spherical and has no spin, and the rest of the core is frozen. The runs have no spin. The electron goes to the Fermi level. Our own classical correction, for a charge and its mirror image with the calculated dipole, takes out the repulsion of the hole's periodic images. Charges are Bader's, from critic2, and count the hole's own. They're only a rough guide to a shift, since a hole makes its atom's basin swell, and the border between two atoms of one element moves easily. So a species' gain of Bader electrons overstates what the hole draws from the slab, most of all where its atom is bonded to the surface. A bond here is a distance within about 0.4 Å of the sum of two covalent radii.", "scale": "The calculation gives only differences, so each functional is made to match one measured line of each element, which no shift depends on: O 1s at 539.9 eV in H2O gas (as given by Ozaki et al., 2016); Ru 3d5/2 at 280 eV from the Fermi level in ruthenium (as given by the X-Ray Data Booklet).", "known_errors": "Our lab check was on faces of metals, clean and with atoms or small molecules. r²SCAN missed 19 measured shifts of the substrate's own top atoms by 0.07 eV on average, or 20% of their mean size (RPBE by 0.06 eV and PBEsol by 0.06 eV), and by 0.1 at most, and had the right sign in 15 of the 15 of 0.2 eV or more. It missed 34 binding energies by 0.20 eV on average, or 0.05% (RPBE by 0.26 eV and PBEsol by 0.27 eV), and by 0.7 at most. In a change of those from one species or surface to another it missed by 0.29 eV, or 23% of the changes' mean size. That met our own marks. On the molecules by which we chose the PAW files, r²SCAN's shifts differed on average from those of all-electron PySCF, whose whole core relaxes, by 0.03 eV for O (2%; 8 molecules; 0.05 eV in the final-state part alone) and 0.34 eV for Ru (5%; 3 molecules; 0.07 eV in the final-state part alone). In tests on Al, Cu or Ru, a line moved by 0.02 eV on average and 0.07 at most with the holes twice as far apart, at the same coverage (6 holes, in PBEsol); by 0.01 eV on average and 0.02 at most with a finer k-mesh (6 holes, in PBEsol); by 0.04 eV on average and 0.14 at most with a cutoff of 600 eV and exact projectors (6 holes, in r²SCAN). At the top of a tall species the holes' distance moved one by 0.11 eV. No thicker slab of a metal was tested. No shift of a surface species from a free molecule was checked against measurements, and such a one also has the error of the face's vacuum level. The lines are for this coverage, and include the field of the species in the other cells. In three PBEsol tests outside metals, a quarter of the coverage moved a line by 0.14 to 0.37 eV, or 14 to 27% of the species' change to the vacuum level. A line also depends on its structure: bonds 0.02 Å shorter moved one molecule's Hf 4f by 0.22 eV.", "substrate": {"about": "Its own lines are of a hole in a supercell of 96 atoms of the bulk crystal, at the slab's calculated lattice. The scales' crystals have lattices of their own, so even a pure metal's line can differ a little from the one that sets its scale.", "binding_energy_eV": {"Ru 3d5/2": {"r²SCAN": 279.99, "RPBE": 280.0, "PBEsol": 279.99}}, "clean_face's_work_function_eV": {"r²SCAN": 5.21, "RPBE": 5.02, "PBEsol": 5.3}, "work_function_with_the_species_in_r²SCAN_eV": 5.6}, "lines": [{"line": "O 1s", "atom": "O1", "which_is": "O, bonded to 3 Ru of the surface", "atoms_like_it_with_itself": 2, "bond_lengths_ang": {"surface Ru": [1.98, 2.0, 2.01]}, "height_over_the_clean_face's_outermost_heavy_atom_ang": 0.2, "binding_energy_eV": {"r²SCAN": 529.86, "RPBE": 530.02, "PBEsol": 530.25}, "shifts": [{"from": "free H2O's O bonded to 2 H", "eV": {"r²SCAN": -4.83, "RPBE": -4.86, "PBEsol": -4.35}, "initial-state_part_in_r²SCAN_eV": 1.74, "final-state_part_in_r²SCAN_eV": -6.57}], "in_r²SCAN": {"bader_charge_without_and_with_the_hole_e": [-0.77, -0.61], "species'_gain_of_bader_electrons_with_the_hole": 0.85, "correction_for_the_hole's_images_already_included_eV": 0.0}}, {"line": "Ru 3d5/2", "atom": "Ru2", "which_is": "surface Ru bonded to 9 Ru, and to 2 O of the species", "atoms_like_it_with_itself": 1, "bond_lengths_ang": {"Ru": "2.64 to 2.74", "species O": [2.01, 2.01]}, "height_over_the_clean_face's_outermost_heavy_atom_ang": -1.1, "binding_energy_eV": {"r²SCAN": 280.12, "RPBE": 280.12, "PBEsol": 280.13}, "shifts": [{"from": "the substrate's own line", "eV": {"r²SCAN": 0.13, "RPBE": 0.12, "PBEsol": 0.14}, "initial-state_part_in_r²SCAN_eV": 0.26, "final-state_part_in_r²SCAN_eV": -0.13}], "in_r²SCAN": {"bader_charge_without_and_with_the_hole_e": [0.46, 0.13], "correction_for_the_hole's_images_already_included_eV": 0.0}}, {"line": "Ru 3d5/2", "atom": "Ru3", "which_is": "surface Ru bonded to O and 9 Ru, and to O of the species", "atoms_like_it_with_itself": 4, "bond_lengths_ang": {"O": [2.03], "Ru": "2.59 to 2.85", "species O": [2.0]}, "height_over_the_clean_face's_outermost_heavy_atom_ang": -1.1, "binding_energy_eV": {"r²SCAN": 280.34, "RPBE": 280.32, "PBEsol": 280.32}, "shifts": [{"from": "the substrate's own line", "eV": {"r²SCAN": 0.35, "RPBE": 0.32, "PBEsol": 0.33}, "initial-state_part_in_r²SCAN_eV": 0.43, "final-state_part_in_r²SCAN_eV": -0.08}], "in_r²SCAN": {"bader_charge_without_and_with_the_hole_e": [0.45, 0.12], "range_of_the_like_atoms'_initial-state_shifts_from_this_one_eV": [0.0, 0.06], "correction_for_the_hole's_images_already_included_eV": 0.0}}], "agreement_of_the_functionals": {"shifts_whose_sign_they_agree_on": 3, "shifts_whose_sign_they_disagree_on": 0, "their_mean_span": "0.18 eV, or 10% of the shifts' mean size"}, "clean_face's_top_atoms'_binding_energies_in_r²SCAN_eV": ["O bonded to 3 Ru, 0.0 Å deep: 530.12", "Ru bonded to O and 9 Ru, 1.1 Å deep: 280.10", "Ru bonded to 9 Ru, 1.2 Å deep: 279.49", "Ru bonded to 12 Ru, 3.2 Å deep: 280.20"], "structure": {"about": "In Å, with z along the outward normal. The atoms with lines are numbered, and the rest of the species and the slab's nearest atoms follow.", "cell_ang": [[10.788, 0.0, 0.0], [-5.394, 9.343, 0.0], [0.0, 0.0, 18.0]], "atoms": ["O1 0.00 0.00 0.00", "Ru2 0.02 1.59 -1.23", "Ru3 1.33 -0.81 -1.25", "O 1.39 2.40 0.00", "Ru -1.30 -0.79 -1.26", "Ru 1.42 3.92 -1.27", "Ru 2.76 1.65 -1.25", "O 2.82 -0.03 -0.11", "Ru 0.01 -3.04 -1.32", "Ru 1.34 -2.29 -3.39", "Ru -1.33 2.37 -3.36", "Ru 2.71 -3.06 -1.40", "Ru 0.02 0.01 -3.42", "Ru 1.38 2.38 -3.42", "Ru 2.72 0.03 -3.42", "Ru -2.70 1.68 -1.30", "Ru -1.42 3.89 -1.30", "O -2.77 0.07 -0.15", "O -0.06 4.77 -0.15", "Ru 4.15 -0.79 -1.31", "Ru 4.02 3.91 -1.32"]}, "run_times": ["the ground state of a slab in VASP, in PBEsol and then RPBE and then r²SCAN (70 atoms): 1,346 s on 16 vCPUs (Intel Xeon).", "a core hole of a slab in VASP, in PBEsol and then RPBE and then r²SCAN, 3 runs (70 atoms): 1,238 to 1,660 s each on 16 vCPUs (AMD EPYC, Intel Xeon)."]}